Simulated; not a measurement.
{"formula": "Cu4MnTe4", "space_group": "I-42m", "property": "magnetic moments under pressure", "method": {"name": "r²SCAN, from cells of slightly less and more volume with the shape and atoms relaxed, at 0 K", "program": "dft", "known_error": "In our tests of r²SCAN on three strongly magnetic metals, the net moment's fall with pressure was within 12% of the measured one in two of them, but three times too small in YFe₂, and in 29 crystals whose d ln m/d ln V was 1 or more, another meta-GGA found no magnetic order in half, and typically differed by a factor of two in the rest."}, "notes": ["The values leave out spin–orbit coupling.", "The remaining notes are on the crystal's structure and ground state.", "r²SCAN can give a metal moments that are too large, or that the real one lacks, and can choose the wrong order."], "values": {"log_moment_slope_with_log_volume": 0.56, "hydrostatic_bulk_modulus_GPa": 56.0}, "structure": {"cell": {"a": 5.926, "c": 11.984}, "sites": [["Cu", "4c", 0, 0.5, 0], ["Cu", "4e", 0, 0, 0.2316], ["Mn", "2a", 0, 0, 0], ["Te", "8i", 0.2357, 0.2357, 0.3728]], "relaxed_in": "r²SCAN", "starting_structure": "a calculated one from the Alexandria database"}, "ground_state": {"method": "r²SCAN", "program": "dft", "energy_above_hull_meV_per_atom": 19, "magnetic_order": "ferromagnetic"}, "notes_on_the_results": {"notes": ["With 2% less and more volume (steps of 0.02 in ln V), and the shape and atoms relaxed, in the same magnetic order, the pressure changes by +1.18 and −1.06 GPa, which is a bulk modulus of 56.0 GPa. Each 1% of volume changes a by 0.36% and c by 0.28%.", "The integral of the spin density's size, which is 0.55 μB per atom, changes by −1.09% when squeezed and by +1.17% when stretched, so d ln m/d ln V is 0.56. The net moment changes by +0.021 and −0.029 μB per formula unit."]}, "run_times": {"this_property": ["r²SCAN relaxation in a fixed cell, 5 runs (9 atoms, 432 k-points, spin-polarised): from 21 s (1 step) to 43 s (4 steps) on 16 vCPUs (AMD EPYC), summing to 2.6 min."]}}